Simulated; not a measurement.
{"material": "amorphous B₃₇Si₃₇Al₂₆ oxide", "family": "silicate glasses and oxynitrides", "design": {"base": "Al", "second": "B", "second_percent": 37, "third": "Si", "third_percent": 37, "fourth": null, "fourth_percent": 0, "nitrogen": 0}, "nominal_atomic_percent": {"Al": 9.68, "B": 13.78, "O": 62.76, "Si": 13.78}, "method": "One cell of this glass, which learned potentials quenched from the melt and DFT then relaxed. One cell's values scatter about the glass's. Springs kept the hot anions from pairing. So fast a quench leaves more disorder than a real glass has, and the composition may really crystallise or unmix. VASP then calculated the cells in r²SCAN+rVV10 at one k-point, without spin. A learned potential proposes how the ions follow a strain or a field, and directions in which it slides are pinned. That can leave one cell's modulus a fifth too high. The moduli are Voigt's averages, an upper bound. Neighbours are counted within 1.32 times the cation's usual distance to its three nearest anions, and their means are over the cations. The mean bond length averages each kind of bond's median. The formation energy is from the elements' crystals and molecules, with no correction. The electrons' responses are plain r²SCAN's. The spectrum is of independent electrons on a finer mesh, with the empty bands raised by HSE06's shift. Tauc's line is fitted where α is 30,000 to 200,000 per cm, and no gap is given where it ends well below the cells' lowest transitions. The index is at 633 nm, from ε∞ in a finite field, with that spectrum's dispersion.", "check_against_measurements": {"summary": "Against measurements on dense films and bulk glasses of oxides and oxynitrides, this method's mean error, and its root-mean-square error in a change, were: density 1% low and 5% (45 cases); Young's modulus 18% low and 21% (29 cases); index 1% high and 3% (34 cases); dielectric constant κ 3% low and 37% (76 cases); Tauc gap 13% low and 23% (31 cases, and 1 with no value). Over amorphous materials of all sorts, they were 1% high and 2% for 50 bond lengths, and 1% high and 13% for 53 coordination numbers. No formation energy or thermal conductivity was compared.", "properties": {"density": {"bar": "met", "least_change_taken_as_resolved": "12%"}, "Young's modulus": {"bar": "missed, with an error in a change of 21% (23% among films), against a bar of 11% and 64% for predicting no change", "least_change_taken_as_resolved": "26%"}, "refractive index": {"bar": "missed, with an error in a change of 4.1% among films, against a bar of 3.5% and 19% for predicting no change", "least_change_taken_as_resolved": "7%"}, "dielectric constant κ": {"bar": "missed, with an error in a change of 37% (45% among films), against a bar of 15% and 90% for predicting no change", "least_change_taken_as_resolved": "57%"}, "Tauc gap": {"bar": "missed, with an error in a change of 23%, against a bar of 9% and 39% for predicting no change", "least_change_taken_as_resolved": "26%"}, "mean bond length": {"bar": "missed, with an error in a change of 2.7% among films, against a bar of 2% and 22% for predicting no change", "least_change_taken_as_resolved": "4%"}, "mean coordination number": {"bar": "missed, with an error in a change of 13% (15% among films), against a bar of 10% and 69% for predicting no change", "least_change_taken_as_resolved": "17%"}}}, "atoms_in_the_cell": {"Al": 10, "B": 14, "O": 64, "Si": 14}, "density_g_per_cm3": 2.202, "youngs_modulus_gpa": 55.359, "mean_coordination": 3.632, "mean_bond_length_angstrom": 1.578, "formation_energy_ev_per_atom": -2.852, "static_dielectric_constant": 4.306, "refractive_index": 1.493, "tauc_gap_ev": 7.199, "bulk_modulus_gpa": 27.806, "shear_modulus_gpa": 23.694, "electronic_dielectric_constant": 2.205, "hse06_gap_between_levels_at_gamma_ev": 6.005, "failures": [], "structure_from_the_learned_potential": {"cubic_cell_side_angstrom": 11.183, "positions_angstrom": {"Al": [[2.237, 1.085, 5.333], [10.091, 11.087, 7.92], [2.877, 6.993, 7.067], [3.43, 9.629, 6.802], [4.471, 7.84, 0.369], [9.233, 2.935, 8.58], [9.078, 5.363, 6.395], [10.738, 1.144, 4.453], [7.456, 5.53, 4.221], [9.361, 5.071, 10.923]], "B": [[3.806, 8.59, 4.444], [2.98, 8.997, 2.182], [0.186, 2.099, 7.001], [4.787, 9.712, 9.334], [0.908, 8.92, 8.022], [9.861, 9.617, 3.58], [1.548, 10.527, 0.882], [1.864, 0.802, 10.204], [9.994, 3.804, 4.122], [9.497, 9.811, 10.073], [2.876, 5.865, 1.926], [1.819, 0.796, 2.708], [3.943, 2.757, 6.884], [9.581, 8.857, 1.151]], "O": [[3.042, 1.219, 9.672], [0.253, 7.816, 8.481], [3.668, 5.204, 2.867], [0.787, 3.572, 0.808], [5.626, 4.448, 1.319], [7.643, 2.322, 8.473], [1.317, 4.151, 9.413], [3.38, 6.599, 0.928], [4.165, 9.09, 1.556], [0.841, 3.256, 7.016], [1.232, 1.372, 3.802], [9.11, 10.862, 6.52], [6.136, 7.075, 0.956], [1.801, 9.387, 1.576], [1.739, 5.694, 7.183], [6.079, 4.584, 3.933], [7.396, 8.822, 6.5], [9.431, 11.017, 9.521], [10.055, 9.641, 0.147], [0.485, 1.159, 6.037], [5.227, 2.335, 7.139], [11.032, 4.119, 3.315], [4.283, 6.371, 7.791], [7.679, 6.719, 3.051], [5.399, 2.353, 9.763], [4.608, 9.87, 7.998], [7.198, 10.614, 4.663], [5.193, 10.838, 10.059], [2.868, 8.474, 3.473], [9.458, 4.238, 7.519], [6.168, 4.47, 8.252], [7.656, 5.065, 11.01], [9.198, 7.001, 7.336], [5.217, 5.824, 10.226], [1.129, 0.46, 1.609], [1.508, 5.744, 2.079], [4.987, 9.269, 4.306], [4.571, 2.706, 2.937], [9.104, 8.712, 9.298], [3.148, 0.533, 2.888], [10.396, 1.712, 7.899], [0.782, 1.636, 10.206], [8.545, 8.0, 0.863], [9.14, 4.843, 4.662], [10.185, 10.917, 3.712], [1.779, 10.706, 10.736], [3.265, 2.349, 5.798], [9.749, 2.553, 4.52], [6.883, 9.181, 2.465], [6.729, 6.996, 8.348], [2.211, 8.595, 7.656], [7.474, 6.149, 5.922], [3.338, 3.624, 7.789], [2.79, 10.729, 5.711], [5.69, 0.294, 2.81], [9.25, 8.96, 4.638], [9.917, 6.17, 9.756], [10.126, 5.345, 1.246], [4.606, 8.533, 9.978], [3.578, 8.067, 5.726], [0.39, 10.143, 7.889], [10.062, 8.937, 2.416], [4.387, 1.333, 0.721], [10.022, 3.462, 10.174]], "Si": [[1.838, 4.242, 7.861], [8.278, 9.872, 5.599], [7.558, 7.358, 7.049], [4.984, 4.26, 2.804], [6.133, 10.123, 3.545], [5.525, 5.899, 8.628], [7.344, 7.751, 1.912], [4.554, 1.102, 10.316], [9.936, 7.412, 8.833], [6.213, 5.494, 0.277], [0.28, 4.743, 1.863], [6.135, 2.847, 8.4], [4.503, 1.236, 2.309], [0.488, 3.21, 10.445]]}}, "structure_relaxed_by_dft": {"cubic_cell_side_angstrom": 11.15, "positions_angstrom": {"Al": [[2.236, 1.089, 5.288], [10.066, 11.078, 7.925], [2.87, 6.988, 7.029], [3.454, 9.608, 6.768], [4.469, 7.823, 0.366], [9.201, 2.938, 8.557], [9.06, 5.379, 6.394], [10.696, 1.111, 4.462], [7.42, 5.503, 4.241], [9.33, 5.054, 10.891]], "B": [[3.791, 8.565, 4.405], [2.949, 8.965, 2.144], [0.188, 2.108, 6.973], [4.818, 9.673, 9.29], [0.927, 8.93, 8.015], [9.835, 9.546, 3.605], [1.504, 10.474, 0.835], [1.845, 0.773, 10.118], [9.967, 3.782, 4.143], [9.495, 9.808, 10.09], [2.857, 5.856, 1.935], [1.793, 0.778, 2.673], [3.926, 2.759, 6.832], [9.584, 8.799, 1.182]], "O": [[3.032, 1.159, 9.572], [0.268, 7.822, 8.465], [3.642, 5.182, 2.877], [0.795, 3.558, 0.816], [5.633, 4.443, 1.354], [7.622, 2.304, 8.434], [1.319, 4.153, 9.385], [3.375, 6.601, 0.948], [4.138, 9.09, 1.524], [0.828, 3.273, 6.98], [1.207, 1.346, 3.773], [9.088, 10.839, 6.523], [6.123, 7.055, 0.927], [1.764, 9.335, 1.532], [1.723, 5.701, 7.141], [6.032, 4.559, 3.978], [7.351, 8.823, 6.525], [9.421, 11.016, 9.533], [10.052, 9.624, 0.202], [0.505, 1.156, 6.022], [5.207, 2.317, 7.095], [11.005, 4.102, 3.335], [4.276, 6.365, 7.747], [7.624, 6.667, 3.042], [5.37, 2.36, 9.723], [4.651, 9.82, 7.947], [7.177, 10.591, 4.641], [5.204, 10.812, 10.014], [2.85, 8.44, 3.437], [9.43, 4.254, 7.521], [6.152, 4.457, 8.199], [7.624, 5.037, 10.942], [9.171, 7.004, 7.346], [5.169, 5.763, 10.194], [1.111, 0.448, 1.565], [1.488, 5.737, 2.083], [4.972, 9.245, 4.272], [4.542, 2.685, 2.915], [9.099, 8.708, 9.311], [3.122, 0.514, 2.866], [10.361, 1.729, 7.87], [0.79, 1.639, 10.151], [8.547, 7.947, 0.865], [9.108, 4.827, 4.673], [10.16, 10.847, 3.72], [1.732, 10.644, 10.651], [3.249, 2.37, 5.735], [9.723, 2.53, 4.545], [6.882, 9.146, 2.446], [6.716, 6.972, 8.37], [2.223, 8.597, 7.625], [7.452, 6.157, 5.926], [3.324, 3.621, 7.749], [2.81, 10.709, 5.682], [5.675, 0.29, 2.756], [9.203, 8.909, 4.67], [9.92, 6.165, 9.756], [10.073, 5.298, 1.262], [4.64, 8.495, 9.942], [3.564, 8.046, 5.689], [0.409, 10.158, 7.905], [10.047, 8.835, 2.458], [4.312, 1.329, 0.689], [9.992, 3.455, 10.146]], "Si": [[1.826, 4.251, 7.827], [8.237, 9.856, 5.609], [7.527, 7.358, 7.067], [4.96, 4.239, 2.824], [6.121, 10.098, 3.512], [5.501, 5.876, 8.602], [7.33, 7.709, 1.898], [4.529, 1.096, 10.255], [9.924, 7.409, 8.834], [6.185, 5.466, 0.27], [0.273, 4.719, 1.879], [6.114, 2.835, 8.356], [4.469, 1.221, 2.273], [0.492, 3.207, 10.415]]}}, "run_times": ["melt and quench on the learned potential PET-MAD-S 1.6 (with VASP's single points, to correct its pressure), 3 runs (102 atoms): 4,499 to 5,920 s each on 4 vCPUs (AMD EPYC).", "r²SCAN+rVV10 relaxation in VASP, 6 runs (102 atoms): 246 to 776 s each on 16 vCPUs (AMD EPYC, Intel Xeon).", "r²SCAN response to a field in VASP, 4 runs (102 atoms): 860 to 1,469 s each on 16 vCPUs (AMD EPYC, Intel Xeon).", "r²SCAN response to a field in VASP (again, by damped steps, as the Born charges had missed their sum rule), 4 runs (102 atoms): 928 to 3,683 s each on 16 vCPUs (AMD EPYC, Intel Xeon).", "r²SCAN+rVV10 force constants in VASP, 4 runs (102 atoms): 426 to 794 s each on 16 vCPUs (AMD EPYC, Intel Xeon).", "r²SCAN+rVV10 elastic constants in VASP, 6 runs (102 atoms): 707 to 1,295 s each on 16 vCPUs (AMD EPYC, Intel Xeon).", "HSE06 levels in VASP, 4 runs (102 atoms): 101 to 145 s each on 16 vCPUs (AMD EPYC).", "r²SCAN optical spectrum in VASP, 4 runs (102 atoms): 341 to 647 s each on 16 vCPUs (AMD EPYC, Intel Xeon).", "melt and quench on the learned potential PET-MAD-S 1.6, 3 runs (102 atoms): 2,916 to 6,265 s each on 4 vCPUs (AMD EPYC, Intel Xeon)."]}